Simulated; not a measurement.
{"title": "Ag dissolved in IrSi", "series": ["Ag in silicides, between the sites", "Ag in silicides, on a metal's site", "Ag in silicides, on a non-metal's site", "Guests in IrSi, between the sites", "Guests in IrSi, on the Ir site", "Guests in IrSi, on the Si site"], "method": "Plane-wave PAW DFT in our DFT code, in a neutral periodic cell of the ideal crystal, of fixed size, at 0 K, with no zero-point energy or spin–orbit coupling. The learned potential PET-OMat-S 1.0 proposed starting structures, and gives none of the values. r²SCAN relaxed them with quicker settings: a 2×2×2 k-mesh, a smearing of 0.2 eV, coarser grids, larger cores for a host's late metals, and plane waves that fade out around 390 eV. r²SCAN's energies are single points at those structures, on a 6×6×5 mesh (interpolated from a coarser one) with that cutoff at 570 eV and a search for lower electronic and magnetic states, and are extrapolated from a smearing of 0.1 eV to none. PBEsol, RPBE and optB86b-vdW gave single points on the coarse mesh, with spin only where r²SCAN has moments and with those structures stretched to each one's own lattice, and take r²SCAN's correction for the mesh.", "definitions": "A solution energy is that of putting one guest atom in the crystal, and is positive where that costs energy. The guest comes from face-centred cubic Ag. A removed host atom goes to a reservoir at either of two limits. Each is where the host meets that pure element (face-centred cubic Ir; diamond-cubic Si) or, if that comes first, where the other element's vacancies cost nothing. Each method has its own limits, which are named as in r²SCAN. These are outer bounds, which ignore antisites, the host's other compounds and any that the guest would form. A relaxation volume is by how much the defect would swell the crystal at a fixed shape (which the bulk modulus also assumes), from the cell's pressure. The strain energy is roughly what that swelling would take off the solution energy, and hasn't been taken off. A route's highest saddle includes the making of any vacancy, and so is its activation energy in equilibrium, along its easiest direction. Routes and sites that aren't listed aren't compared, and may be lower.", "known_errors": "These solution energies haven't been checked against measurements. Interstitials' barriers in compounds haven't been checked against measurements. In compounds, activation energies were on average 51% off the measured ones, and 9 of 10 were too high. That misses our mark for the values. In tests, a final mesh 1.6 times as dense moved 9 solution energies by 0.03 eV on average (0.9% of their size, and 0.06 eV at most). Cells of twice the size moved 15 solution energies by 0.05 eV on average (1.4% of their size, and 0.19 eV at most). VASP in our DFT code's place moved 9 solution energies by 0.01 eV on average (0.3% of their size, and 0.03 eV at most).", "doubts": ["Some of these results are doubtful; see the notes after them."], "host": {"name": "IrSi", "structure": "MnP type", "space_group": "Pnma (62)", "r²SCAN lattice constants, Å": [5.54, 3.259, 6.265], "r²SCAN bulk modulus, GPa": 242, "supercell": "96 sites, at least 11.61 Å from their images", "formation energy, eV per atom": {"r²SCAN": -0.73, "PBEsol": -0.73, "RPBE": -0.66, "optB86b-vdW": -0.65}, "r²SCAN mean Bader charges, e": {"Ir": -1.32, "Si": 1.32}, "r²SCAN chemical potentials, in eV from the pure elements'": {"Ir-rich": {"Ir": 0.0, "Si": -1.46}, "Si-rich": {"Ir": -1.46, "Si": 0.0}}}, "sites": {"on the Ir site": {"solution energy, eV": {"against pure Ir": {"r²SCAN": 1.55, "PBEsol": 1.36, "RPBE": 1.44, "optB86b-vdW": 1.31}, "Ir-rich": {"r²SCAN": 1.55, "PBEsol": 1.36, "RPBE": 1.44, "optB86b-vdW": 1.31}, "Si-rich": {"r²SCAN": 0.09, "PBEsol": -0.1, "RPBE": 0.12, "optB86b-vdW": 0.01}}, "agreement": "r²SCAN, PBEsol, RPBE and optB86b-vdW put its value against pure Ir from 1.31 to 1.55 eV, a spread of 15% of r²SCAN's value.", "in r²SCAN": {"guest's nearest atoms' distances, Å": {"Si": [2.53, 2.55, 2.55, 2.61, 2.61, 2.74], "Ir": [2.78, 2.79, 2.96, 2.96]}, "guest's Bader charge, e": -0.12, "guest's Bader volume, Å³": 15.4, "guest's moment, μB": 0.0, "relaxation volume, Å³": 4.2, "those distances in the perfect crystal, Å": {"Si": [2.4, 2.4, 2.44, 2.46, 2.56, 2.56], "Ir": [2.83, 2.83, 3.04, 3.04]}, "guest's distance from the site, Å": 0.11, "largest move of a host atom, Å": 0.18, "strain energy of the fixed cell, eV": 0.01, "atoms around the guest (x y z from it, Å)": "Si -1.86 0.00 -1.71; Si -1.06 -1.70 1.58; Si -1.06 1.70 1.58; Si 1.81 -1.70 -0.79; Si 1.82 1.70 -0.78; Si 1.12 0.00 2.50; Ir 2.70 0.00 0.67; Ir -2.70 0.00 0.69; Ir 0.00 -1.67 -2.45; Ir 0.00 1.67 -2.45; Ir 0.01 -3.28 0.12; Ir 0.01 3.29 0.12"}}, "on the Si site": {"solution energy, eV": {"against pure Si": {"r²SCAN": 3.61, "PBEsol": 3.49, "RPBE": 3.42, "optB86b-vdW": 3.37}, "Ir-rich": {"r²SCAN": 2.15, "PBEsol": 2.04, "RPBE": 2.09, "optB86b-vdW": 2.07}, "Si-rich": {"r²SCAN": 3.61, "PBEsol": 3.49, "RPBE": 3.42, "optB86b-vdW": 3.37}}, "agreement": "r²SCAN, PBEsol, RPBE and optB86b-vdW put its value against pure Si from 3.37 to 3.61 eV, a spread of 7% of r²SCAN's value.", "in r²SCAN": {"guest's nearest atoms' distances, Å": {"Ir": [2.65, 2.65, 2.66, 2.69, 2.69, 2.74], "Si": [2.69, 2.69, 3.24, 3.24, 3.41]}, "guest's Bader charge, e": 0.04, "guest's Bader volume, Å³": 15.0, "guest's moment, μB": 0.0, "relaxation volume, Å³": 6.2, "those distances in the perfect crystal, Å": {"Ir": [2.4, 2.4, 2.44, 2.46, 2.56, 2.56], "Si": [2.71, 2.71]}, "guest's distance from the site, Å": 0.1, "largest move of a host atom, Å": 0.3, "strain energy of the fixed cell, eV": 0.02, "atoms around the guest (x y z from it, Å)": "Ir 1.81 0.00 -1.93; Ir -1.13 -1.86 1.51; Ir -1.13 1.87 1.51; Ir 1.73 -1.86 0.87; Ir 1.73 1.86 0.87; Si -2.03 -1.55 -0.83; Si -2.03 1.55 -0.83; Ir -1.06 0.00 -2.52; Si -0.03 -3.24 -0.12; Si -0.03 3.24 -0.12; Si 2.63 0.00 2.17"}}, "added, as an interstitial": {"solution energy, eV": {"r²SCAN": 2.97, "PBEsol": 2.93, "RPBE": 2.72, "optB86b-vdW": 2.68}, "agreement": "r²SCAN, PBEsol, RPBE and optB86b-vdW put it from 2.68 to 2.97 eV, a spread of 10% of r²SCAN's value.", "in r²SCAN": {"form": "The guest is on a site of Ir, 0.22 Å from its centre. An atom of Ir (2.8 Å from the guest) lies off the sites, 2.24 Å from an atom of Si.", "guest's nearest atoms' distances, Å": {"Si": [2.53, 2.58, 2.58, 2.82, 2.82, 2.95], "Ir": [2.76, 2.85, 2.87, 2.91, 2.91]}, "guest's Bader charge, e": 0.05, "guest's Bader volume, Å³": 15.3, "guest's moment, μB": 0.0, "relaxation volume, Å³": 23.0, "atoms around the guest (x y z from it, Å)": "Si -1.87 0.00 -1.70; Si 1.83 -1.68 -0.70; Si 1.83 1.68 -0.70; Ir -0.99 0.00 2.57; Si -1.00 -2.05 1.65; Si -1.00 2.05 1.65; Ir -2.78 0.00 0.62; Ir 2.76 0.00 0.76; Ir 0.03 1.72 -2.35; Ir 0.03 -1.72 -2.35; Si 1.30 0.00 2.65; Ir 0.09 -3.43 0.17; Ir 0.09 3.44 0.17", "strain energy of the fixed cell, eV": 0.3}}}, "compared": {"Ir-rich": {"lowest of these sites": {"r²SCAN": "Ir site", "PBEsol": "Ir site", "RPBE": "Ir site", "optB86b-vdW": "Ir site"}, "each route's highest saddle over the guest on its lowest site, eV": {"as an interstitial": {"r²SCAN": 2.95, "PBEsol": 2.91, "RPBE": 2.8, "optB86b-vdW": 2.79}, "by Ir vacancies": {"r²SCAN": 5.06, "PBEsol": 4.89, "RPBE": 4.52, "optB86b-vdW": 4.54}, "by Si vacancies": {"PBEsol": 3.52, "RPBE": 3.07, "optB86b-vdW": 3.52}}, "lowest of these routes": {"r²SCAN": "as an interstitial", "PBEsol": "as an interstitial", "RPBE": "as an interstitial", "optB86b-vdW": "as an interstitial"}}, "Si-rich": {"lowest of these sites": {"r²SCAN": "Ir site", "PBEsol": "Ir site", "RPBE": "Ir site", "optB86b-vdW": "Ir site"}, "each route's highest saddle over the guest on its lowest site, eV": {"as an interstitial": {"r²SCAN": 4.42, "PBEsol": 4.36, "RPBE": 4.12, "optB86b-vdW": 4.08}, "by Ir vacancies": {"r²SCAN": 3.59, "PBEsol": 3.44, "RPBE": 3.19, "optB86b-vdW": 3.25}, "by Si vacancies": {"r²SCAN": 7.6, "PBEsol": 7.89, "RPBE": 7.05, "optB86b-vdW": 7.41}}, "lowest of these routes": {"r²SCAN": "by Ir vacancies", "PBEsol": "by Ir vacancies", "RPBE": "by Ir vacancies", "optB86b-vdW": "by Ir vacancies"}}}, "notes_on_the_results": {"doubts": ["The route by Ir vacancies has doubts, which its own record lists."]}, "run_times": ["r²SCAN relaxation of the perfect supercell, in our DFT code (96 atoms): 40 s on 16 vCPUs (AMD EPYC).", "r²SCAN single points at the full cutoff, on the fine mesh with a search for lower electronic states, and on the coarse mesh, in our DFT code, 11 runs (96 to 97 atoms): 32 to 38 s each on one H100.", "single points in PBEsol, RPBE, optB86b-vdW, in our DFT code, 4 runs (96 to 97 atoms): 12 to 38 s each on one H100.", "relaxations of a reference crystal or molecule in each functional, in our DFT code, 8 runs (1 to 8 atoms): 8 to 105 s each on 8 vCPUs (AMD EPYC, Intel Xeon).", "a search for single sites' forms with the learned potential PET-OMat-S 1.0, which only proposes structures, 2 runs (96 atoms): 38 to 40 s each on 4 vCPUs (Intel Xeon).", "r²SCAN relaxations of one site, in our DFT code, 2 runs (96 atoms): 38 to 84 s each on 8 vCPUs (AMD EPYC, Intel Xeon).", "a search for forms and paths with the learned potential PET-OMat-S 1.0, which only proposes structures (97 atoms): 1,003 s on 8 vCPUs (AMD EPYC).", "a stretch of the search for the lowest path, which is many r²SCAN relaxations and elastic bands, in our DFT code (97 atoms): 234 s on one H100."]}